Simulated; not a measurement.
{"formula": "Y2Te2S", "space_group": "Ibam", "property": "band gap under pressure", "method": {"name": "r²SCAN+rVV10, from cells of slightly less and more volume with the shape and atoms relaxed, at 0 K", "program": "dft", "known_error": "In our tests of r²SCAN on nine mostly stiff crystals without moments, the gap's dE/d ln V was on average 1.0 eV from the measured one and its dE/dP 7 meV per GPa, though a soft crystal's error per GPa can be many times that."}, "notes": ["The slopes leave out spin–orbit coupling, which can change them."], "caution": "The crystal's structure or ground state is in some doubt; see the notes after the results.", "values": {"gap_slope_with_pressure_meV_per_GPa": -77.7, "gap_slope_with_log_volume_eV": 4.54, "least_direct_gap_slope_with_log_volume_eV": 7.35, "hydrostatic_bulk_modulus_GPa": 58.5}, "structure": {"cell": {"a": 7.928, "b": 11.557, "c": 6.384}, "sites": [["Y", "8j", 0.2335, 0.1002, 0], ["Te", "8j", 0.1274, 0.3524, 0], ["S", "4a", 0, 0, 0.25]], "relaxed_in": "r²SCAN+rVV10", "starting_structure": "a calculated one from the Alexandria database"}, "ground_state": {"method": "r²SCAN+rVV10", "program": "dft", "energy_above_hull_meV_per_atom": 60, "band_gap_eV": 0.23, "band_gap_with_spin_orbit_eV": 0.14, "magnetic_order": "none"}, "notes_on_the_results": {"notes": ["With 1% less and more volume (steps of 0.01 in ln V), and the shape and atoms relaxed, the pressure changes by +0.60 and −0.57 GPa, which is a bulk modulus of 58.5 GPa. Each 1% of volume changes a by 0.27%, b by 0.21% and c by 0.51%.", "The r²SCAN+rVV10 gap changes by −47 meV when squeezed and by +44 meV when stretched, so dE/d ln V is 4.54 eV and dE/dP is −77.7 meV per GPa.", "The least direct gap changes by −75 meV when squeezed and by +72 meV when stretched, so its dE/d ln V is 7.35 eV and its dE/dP is −125.7 meV per GPa.", "The remaining notes are on the crystal's structure and ground state.", "In r²SCAN+rVV10, a gap as narrow as this crystal's is often half the real one, or less."]}, "run_times": {"this_property": ["r²SCAN+rVV10 relaxation in a fixed cell, 6 runs (10 atoms, 144 k-points): from 4 s (1 step) to 15 s (4 steps) on 16 vCPUs, summing to 53 s.", "r²SCAN+rVV10 single point with band energies, 3 runs (10 atoms, bands at 122 k-points): from 7 s to 18 s (both of those: 72 k-points) on 16 vCPUs, summing to 40 s.", "Together these used 25 vCPU-minutes."]}}